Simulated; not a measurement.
{"material": "Fm-3m Pb(111) on Pa-3 PdSb₂(111)", "family": "joints between two conductors", "design": {"substrate": "PdSb2", "film": "Pb", "fit": 1}, "method": "One abrupt interface between two stoichiometric slabs in vacuum, at 0 K, with the film strained to the substrate. Indices are on the axes of each space group's standard setting. Each crystal was relaxed beforehand in r²SCAN+rVV10 in VASP. The learned potential PET-MAD ranked its faces and endings, and with D3 chose the arrangement, and but for magnetic metals and some other magnets set the film's thinning and inner displacements and each slab's far face, which DFT holds as they are. r²SCAN+rVV10 in our DFT code (PAW, 480 eV, dipole correction) relaxed up to 6 Å on each side of the interface, and the same atoms of each slab alone, for up to three pairs of endings. The values are those of the pair with the highest work of separation less the cost of its two cuts, which is the potential's less what the bare slabs gain in DFT. That pair's bare substrate is then looked up in a table, made once beforehand, of the slabs that this library's calculations relaxed for the same cut of that face. The lowest in the same cell and on the same k-mesh is taken, unless one on another mesh, or in a smaller cell that tiles this one, is clearly lower. Any with more paired anions is passed over. The table's slab is run as it stands, in this cell and on this k-mesh, and here it's 0.63 J/m² lower than the search's own. So the work of separation, the substrate's bare levels and the contact potential are that slab's. The bare film is the search's own, and may not be its lowest.", "check_against_measurements": {"summary": "The works were compared with published values for 30 pairs. The 6 pairs of solid elements, whose values rest on estimated surface energies, were 0.27 J/m² off (root mean square), but the 24 of a metal on a carbide, nitride or boride, mostly measured as liquid drops and then raised by 28% (the median by which the solid metals' calculated surface energies exceed their liquids' measured surface tensions), were 1.3 J/m² too high on average, and their differences hardly beat predicting none (1.15 against 1.26 J/m²). The work functions of 41 faces, nearly all of elements, were 0.31 eV off, and 0.11 eV too low on average. Works between other compounds, and the distance, are unchecked. About a fifth of the library was added after this comparison: most of its magnets, ordered alloys and semimetals, every crystal of over 24 atoms, and those with Pr, Nd or a noble gas.", "properties": {"work of separation": {"bar": "missed, with an error in a change of 1.18 J/m², against a bar of 0.45 and 1.44 for predicting no change", "least_change_taken_as_resolved": "1.45 J/m²"}, "contact potential": {"bar": "missed, with an error in a change of 0.41 eV, against a bar of 0.30 and 0.82 for predicting no change", "least_change_taken_as_resolved": "0.45 eV"}}}, "warnings": ["Nothing tests how far the two crystals would react in time, or whether this interface could be grown. Other faces, endings or oxygen contents can give very different values."], "caution": "Some of these results are doubtful; see the notes after them.", "substrate": {"formula": "PdSb2", "space_group": "Pa-3", "lattice_lengths_A": [6.495, 6.495, 6.495], "face": "(111)", "cells_in_the_ending": 1, "outer_planes_before_relaxing": "Pd₄, Sb at 0.5 Å, Sb₃ at 1.4 Å, Sb₃ at 2.3 Å", "on_the_relaxed_bare_face": "each element's outermost atom lies at a depth of 0.0 Å for Sb and 1.1 Å for Pd", "bare_work_function_eV": 4.59}, "film": {"formula": "Pb", "space_group": "Fm-3m", "lattice_lengths_A": [4.963, 4.963, 4.963], "face": "(111)", "cells_in_the_ending": 1, "outer_planes_before_relaxing": "Pb, Pb at 2.9 Å", "note": "The lattice lengths are the unstrained crystal's, and the bare levels the strained film's.", "bare_work_function_eV": 3.76}, "fit": "7 cells of Pb(111) on 1 of PdSb₂(111), with [3-1-2] along [10-1], in 73.1 Å² and 83 atoms; the film is strained by −1.1% and −1.1% in the plane and +1.5% along its normal", "values": {"work_of_separation_J_per_m2": 1.09, "shortest_distance_across_A": 2.78, "contact_potential_eV": -0.82}, "standard_errors": {}, "definitions": {"work_of_separation_J_per_m2": "The energy to part the interface into two relaxed slabs, with the film still strained.", "shortest_distance_across_A": "The shortest distance between an atom of the substrate and one of the film.", "contact_potential_eV": "The film's work function less the substrate's, on the bare faces that join."}, "search": ["the learned potential PET-MAD, with D3's dispersion, relaxed 96 placings of 3 pairs of endings, and has a work of separation of 1.78 J/m² for this one, against its own bare slabs", "PdSb₂ ends, before relaxing and in one cell of its face, in Pd₄, Sb at 0.5 Å, Sb₃ at 1.4 Å, Sb₃ at 2.3 Å"], "other_endings": ["with PdSb₂ ending in Sb, Pd₄ at 0.5 Å, Sb at 0.9 Å, Sb₃ at 1.9 Å, the search's own cells rank 0.14 J/m² behind in the same DFT, and that pair was taken no further", "with PdSb₂ ending in Sb₃, Sb₃ at 0.9 Å, Sb at 1.9 Å, Pd₄ at 2.3 Å, the search's own cells rank 0.79 J/m² behind in the same DFT, and that pair was taken no further"], "bonding": "shortest distance across 2.78 Å (Pb–Pd, the film's atom first); contacts within 1.17 times their covalent radii and 0.7 Å of both atoms' shortest: Pb–Pd 20.5 per nm² at 2.78–3.32 Å, Pb–Sb 2.7 per nm² at 3.14–3.21 Å", "structure": {"cell_A": [[9.185, 0.0, 0.0], [-4.593, 7.954, 0.0], [0.0, 0.0, 43.2]], "symbols": "Sb Sb Sb Sb Sb Sb Sb Sb Pd Pd Pd Pd Sb Sb Sb Sb Sb Sb Sb Sb Pd Pd Pd Pd Sb Sb Sb Sb Sb Sb Sb Sb Pd Pd Pd Pd Sb Sb Sb Sb Sb Sb Sb Sb Pd Pd Pd Pd Pb Pb Pb Pb Pb Pb Pb Pb Pb Pb Pb Pb Pb Pb Pb Pb Pb Pb Pb Pb Pb Pb Pb Pb Pb Pb Pb Pb Pb Pb Pb Pb Pb Pb Pb", "substrate_atoms": 48, "positions_from_the_learned_potential_A": [[4.59, 2.65, 7.47], [1.8, 2.67, 8.55], [5.96, 0.22, 8.55], [6.01, 5.05, 8.55], [8.04, 1.94, 9.57], [3.49, 5.99, 9.57], [2.26, 0.01, 9.57], [4.59, 2.65, 10.35], [-4.58, 7.95, 11.03], [4.6, 0.01, 10.9], [6.88, 3.97, 10.9], [2.31, 3.97, 10.9], [0.0, 5.3, 11.33], [-3.42, 5.94, 12.33], [1.16, 2.02, 12.34], [2.27, 7.94, 12.33], [3.42, 4.63, 13.26], [3.46, 0.65, 13.26], [6.89, 2.66, 13.26], [0.0, 5.3, 14.21], [4.59, 2.65, 14.66], [-0.0, 2.65, 14.66], [2.3, 6.63, 14.66], [-2.3, 6.63, 14.66], [4.59, 7.95, 15.11], [5.75, 0.67, 16.06], [5.73, 4.65, 16.06], [2.3, 2.64, 16.06], [-1.16, 7.28, 17.01], [-1.14, 3.31, 17.01], [2.3, 5.32, 17.01], [0.0, 0.0, 17.94], [0.0, 5.3, 18.41], [4.61, 5.31, 18.39], [2.29, 1.34, 18.4], [6.89, 1.31, 18.4], [4.59, 2.65, 18.77], [1.19, 3.37, 19.88], [1.2, 7.24, 19.83], [-2.31, 5.26, 19.85], [8.03, 1.96, 20.76], [3.6, 6.04, 20.8], [2.24, 0.02, 20.76], [4.59, 2.39, 21.59], [0.03, 0.12, 22.28], [-0.05, 7.72, 22.11], [6.74, 3.89, 22.15], [2.55, 3.99, 22.14], [0.55, 6.73, 35.73], [4.49, 0.66, 32.93], [-1.41, 7.1, 29.97], [0.57, 6.64, 27.13], [4.47, 0.68, 24.69], [-2.73, 5.59, 35.73], [-3.38, 7.47, 32.93], [4.49, 5.96, 29.97], [-2.7, 5.64, 27.04], [-2.64, 6.55, 23.73], [-0.1, 3.32, 35.73], [-0.76, 5.2, 32.93], [-2.07, 3.69, 29.97], [-0.08, 3.34, 26.78], [0.02, 4.97, 22.71], [3.18, 4.46, 35.73], [2.52, 6.34, 32.93], [1.21, 4.83, 29.97], [3.15, 4.46, 27.2], [2.56, 6.68, 23.82], [5.8, 2.18, 35.73], [5.15, 4.07, 32.93], [3.84, 2.55, 29.97], [5.89, 2.25, 27.24], [4.59, 4.03, 24.27], [3.83, 7.87, 35.73], [7.77, 1.79, 32.93], [6.46, 0.28, 29.97], [3.83, 7.83, 27.07], [7.56, 1.99, 24.08], [2.52, 1.05, 35.73], [1.87, 2.93, 32.93], [0.56, 1.42, 29.97], [2.39, 1.08, 27.18], [1.54, 2.05, 23.9]], "relaxed_positions_A": [[4.59, 2.65, 7.47], [1.8, 2.67, 8.55], [5.96, 0.22, 8.55], [6.01, 5.05, 8.55], [8.04, 1.94, 9.57], [3.49, 5.99, 9.57], [2.26, 0.01, 9.57], [4.59, 2.65, 10.35], [-4.58, 7.95, 11.03], [4.6, 0.01, 10.9], [6.88, 3.97, 10.9], [2.31, 3.97, 10.9], [0.0, 5.3, 11.33], [-3.42, 5.94, 12.33], [1.16, 2.02, 12.34], [2.27, 7.94, 12.33], [3.42, 4.63, 13.26], [3.46, 0.65, 13.26], [6.89, 2.66, 13.26], [0.0, 5.3, 14.21], [4.59, 2.65, 14.66], [0.0, 2.65, 14.66], [2.3, 6.63, 14.66], [-2.3, 6.63, 14.66], [4.59, 7.95, 15.11], [5.75, 0.67, 16.06], [5.73, 4.65, 16.06], [2.3, 2.64, 16.06], [-1.16, 7.28, 17.01], [-1.14, 3.31, 17.01], [2.3, 5.32, 17.01], [-0.0, -0.01, 17.95], [0.01, 5.3, 18.41], [4.62, 5.3, 18.41], [2.29, 1.33, 18.4], [6.89, 1.3, 18.41], [4.6, 2.63, 18.81], [1.19, 3.38, 19.89], [1.19, 7.23, 19.85], [-2.29, 5.26, 19.86], [8.03, 1.99, 20.75], [3.58, 6.02, 20.81], [2.26, 0.02, 20.74], [4.58, 2.38, 21.64], [0.03, 0.12, 22.23], [-0.06, 7.72, 22.15], [6.73, 3.88, 22.15], [2.53, 3.99, 22.15], [0.32, 6.86, 35.8], [4.26, 0.79, 33.0], [-1.64, 7.23, 30.04], [0.57, 6.63, 27.24], [4.4, 0.59, 24.8], [-2.96, 5.73, 35.8], [-3.62, 7.61, 33.0], [4.26, 6.09, 30.04], [-2.73, 5.71, 27.06], [-2.72, 6.5, 23.72], [-0.34, 3.45, 35.8], [-0.99, 5.33, 33.0], [-2.3, 3.82, 30.04], [-0.07, 3.47, 26.47], [0.0, 4.94, 22.95], [2.94, 4.59, 35.8], [2.29, 6.47, 33.0], [0.98, 4.96, 30.04], [3.13, 4.53, 27.28], [2.62, 6.63, 23.81], [5.57, 2.32, 35.8], [4.91, 4.2, 33.0], [3.6, 2.69, 30.04], [5.98, 2.44, 27.21], [4.6, 3.99, 24.34], [3.6, 8.0, 35.8], [7.54, 1.92, 33.0], [6.23, 0.41, 30.04], [3.84, 7.94, 27.16], [7.47, 1.9, 24.07], [2.29, 1.18, 35.8], [1.63, 3.06, 33.0], [0.32, 1.55, 30.04], [2.33, 1.27, 27.25], [1.56, 1.98, 23.81]], "largest_force_eV_per_A": 0.062}, "notes_on_the_results": {"warnings": ["The joined cell has rearranged, moving an atom of Pb in Pb by 1.7 Å, and another search could end elsewhere.", "Alone, the slab of PdSb₂ has rearranged, moving an atom of Pd by 3.2 Å. Its bare levels are that slab's, and the work is measured against it.", "The method joins the film to the table's slab again only where under 0.5 J/m² of work is left, so this joined cell is the search's own, and may not be the lowest. A lower one would have a higher work, and could have another line-up and dipole.", "The comparison with measurements had each search's own bare slabs and joined cell, so it doesn't test a work that is found this way."]}, "run_times": ["structure search with the learned potential PET-MAD and D3 (83 atoms): 181 s on 16 vCPUs (AMD EPYC).", "r²SCAN+rVV10 relaxation of a slab in our DFT code, 7 runs (35 to 83 atoms): 40 to 177 s each on 16 vCPUs (AMD EPYC, Intel Xeon).", "r²SCAN+rVV10 single point of a slab in our DFT code, 7 runs (35 to 83 atoms): 27 to 691 s each on 16 vCPUs (AMD EPYC, Intel Xeon).", "r²SCAN+rVV10 single point of the table's slab in our DFT code (48 atoms): 80 s on 16 vCPUs (Intel Xeon)."]}